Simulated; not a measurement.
{"formula": "Ni3Sn4", "space_group": "C2/m", "property": "relaxed structure and ground state", "method": {"name": "BEEF-vdW", "program": "VASP 6.6.1", "in_general": "The crystal is relaxed with density functional theory in VASP, a plane-wave PAW code, using BEEF-vdW, a nonlocal van der Waals functional that was trained on molecules, solids and surfaces, with spin. DFT starts from a learned potential's guess (PET-MAD or PET-OMat) where that lies near the starting structure, and from the starting structure too where the guess goes far. A few collinear magnetic orders are tried wherever a moment survives, and the relaxation keeps the starting symmetry unless such an order lowers it. All this is at 0 K, for perfectly ordered crystals, without zero-point energy, spin–orbit coupling or a Hubbard U. VASP gives the energies, forces and stresses, and our own optimiser moves the atoms and the cell, with the stress corrected for the finite cutoff."}, "values": {"volume_Å3_per_atom": 18.72, "density_g_per_cm3": 8.25, "formation_energy_eV_per_atom": -0.188, "band_gap_eV": 0.0, "magnetic_order": "none"}, "structure": {"cell": {"a": 12.388, "b": 4.133, "c": 5.305, "beta": 105.25}, "sites": [["Ni", "2a", 0, 0, 0], ["Ni", "4i", 0.2164, 0, 0.3358], ["Sn", "4i", 0.1716, 0, 0.8117], ["Sn", "4i", 0.4274, 0, 0.6865]], "relaxed_in": "BEEF-vdW", "starting_structure": "a measured one from the Crystallography Open Database", "before_relaxation": {"space_group": "C2/m", "cell": {"a": 12.214, "b": 4.06, "c": 5.219, "beta": 105}, "sites": [["Ni", "2a", 0, 0, 0], ["Ni", "4i", 0.2147, 0, 0.3369], ["Sn", "4i", 0.1718, 0, 0.8123], ["Sn", "4i", 0.4286, 0, 0.6864]]}}, "measured": ["Measured at an unlisted temperature: a = 12.214 Å, b = 4.060 Å, c = 5.219 Å and β = 105.00° (Jeitschko and Jaberg, Acta Crystallographica B 38, 598, 1982; COD 2106093). The relaxed volume is 4.8% larger. In the measured cell, the relaxed fractional coordinates put every atom within 0.03 Å of its measured place."], "notes_on_the_results": {"notes": ["Relaxed Ni₃Sn₄: space group C2/m, 7 atoms in the primitive cell, 18.72 Å³ per atom, 8.25 g/cm³", "Neighbours: Ni1 has 6 Sn (2 at 2.58 and 4 at 2.66 Å) and 2 Ni at 2.80 Å. Ni2 has 7 Sn at 2.69 to 2.78 Å and 3 Ni (2 at 2.69 and 1 at 2.80 Å). Sn1 has 5 Ni (1 at 2.58, 1 at 2.69 and 3 at 2.72 Å) and 5 Sn (2 at 3.16, 2 at 3.32 and 1 at 3.40 Å). Sn2 has 5 Ni (2 at 2.66, 2 at 2.71 and 1 at 2.78 Å) and 5 Sn at 3.00 to 3.40 Å.", "Formation energy: −0.188 eV per atom, from ferromagnetic fcc Ni (space group Fm-3m) and grey Sn (space group Fd-3m).", "Magnetism: no moments. No lower state came from starting with parallel spins.", "Band gap (BEEF-vdW): none, so it is a metal. The density of states at the Fermi level, averaged over about 0.1 eV, is 0.44 per eV per atom."]}, "run_times": {"this_calculation": ["VASP, BEEF-vdW single point, 4 runs (7 atoms): from 58 s (48 k-points, spin-polarised, light settings) to 2.6 min (384 k-points) on 16 vCPUs, summing to 7.0 min.", "The learned potential PET-OMat, finite-difference Hessian to precondition DFT's relaxation, 2 runs (7 atoms): 5 to 7 s each on 4 vCPUs (AMD EPYC).", "VASP, BEEF-vdW relaxation, 2 runs (7 atoms): 7.6 min (160 k-points, 5 steps) and 8.2 min (384 k-points, 4 steps) on 16 vCPUs.", "VASP, BEEF-vdW single point with band energies (7 atoms, 384 k-points, bands at 282 k-points): 4.7 min on 16 vCPUs (Intel Xeon).", "Together these used 7.3 vCPU-hours."]}}